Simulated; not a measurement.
{"material": "amorphous La₀.₉Be₀.₁O₀.₈₈N₀.₃₈ on GaN", "family": "amorphous insulators on GaN and silicon carbide", "design": {"channel": "GaN", "host": "La", "guest": "Be", "share": 0.1, "nitrogen": 0.3}, "what": "one periodic stack of amorphous La₀.₉Be₀.₁O₀.₈₈N₀.₃₈ and GaN(0001), with two interfaces", "formula": "Be5Ga120La42H18N140O47", "method": "Quenched from the melt with the learned potential PET-MAD, and partly relaxed in r²SCAN with the channel's inner planes held. The barriers use this stack's line-up, HSE06 edges for the channel, and dielectric-dependent PBE0 edges for the vibrating glass. The channel is two mirrored halves, whose backs are capped with hydrogen and face each other across a gap.", "check_against_measurements": {"summary": "Barriers for holes were compared with 18 photoemission values from three groups, mostly of simple oxides on GaN. A change of insulator within one group's values was 0.63 eV off, against 1.03 eV for predicting no change, but among the metal oxides alone it was hardly better than predicting no change. Barriers for electrons failed the same check (1.6 eV off, no better than no change), and oxynitrides, the interface's own dipole and the other properties are unchecked.", "properties": {"barrier for holes": {"bar": "missed, with an error in a change of 0.63 eV, where 0.5 was allowed and predicting no change gives 1.03", "least_change_taken_as_resolved": "0.65 eV"}}, "failed": {"barrier for electrons": "an error in a change of 1.63 eV, against a bar of 0.50 and 1.60 for predicting no change"}}, "known_limit": "Against 12 measured cases on GaN and SiC, ten of this method's conduction edges were within about 0.8 eV, as often high as low. MgO's was about 3 eV too low, and that of an oxide of Al and Ti 1.5 eV too high. So a change in the barrier for electrons between insulators was no better than predicting none.", "caveats": ["By our own rule, a cell is partly crystallised if its cations' strongest Bragg peak is over half a perfect crystal's. Glassy ones have 0.15 to 0.4 of it, and some lie between.", "The hybrid's gaps of these glasses can miss those of real films by about 2 eV either way. Silica's is 9.9 eV against a measured 8.9 (Afanas'ev and Stesmans, 2000), and MgO's barriers on GaN are 2.3 eV for holes and 0.1 for electrons, against a measured 1.2 and 2.8 (Supardan and colleagues, 2019)."], "against_photoemission": "This very pair wasn't compared. In the check's La₂O₃ on GaN, the barrier for holes is 0.97 eV below one group's measured value. Nitrogen moves the valence edge, and this design may miss by another amount.", "quench_ps": 13.8, "partly_crystallised": false, "strongest_bragg_peak_of_the_cations": 0.234, "barriers_ev": {"electrons": 1.27, "holes": -1.263}, "r2scan_gap_at_one_k_point_ev": 0.648, "largest_force_left_ev_angstrom": 0.286, "structure_from_learned_potential": {"lattice_angstrom": [[9.567, 5.524, 0.0], [-9.567, 5.524, 0.0], [0.0, 0.0, 50.234]], "sites_fractional": [["Ga", 0.0254, 0.5069, 0.5575], ["Ga", 0.1631, 0.8284, 0.5577], ["Ga", 0.0017, 0.0068, 0.5609], ["Ga", 0.1706, 0.3593, 0.5584], ["Ga", 0.318, 0.6493, 0.5562], ["Ga", 0.3363, 0.1738, 0.5542], ["Ga", 0.4902, 0.4849, 0.5626], ["Ga", 0.6592, 0.8271, 0.5622], ["Ga", 0.4952, 0.9961, 0.5619], ["Ga", 0.6776, 0.3368, 0.5604], ["Ga", 0.8348, 0.6677, 0.5524], ["Ga", 0.83, 0.1627, 0.5512], ["N", 0.1702, 0.6741, 0.5418], ["N", 0.3309, 0.0015, 0.5472], ["N", 0.1684, 0.1789, 0.5478], ["N", 0.3429, 0.5002, 0.5434], ["N", 0.493, 0.8275, 0.5479], ["N", 0.5102, 0.333, 0.5458], ["N", 0.662, 0.6601, 0.5482], ["N", 0.8292, 0.9937, 0.5471], ["N", 0.662, 0.1627, 0.5468], ["N", 0.8468, 0.504, 0.5472], ["N", 0.9999, 0.8397, 0.546], ["N", 0.9944, 0.3284, 0.5437], ["Ga", 0.1674, 0.6677, 0.5046], ["Ga", 0.3336, 0.9992, 0.5069], ["Ga", 0.166, 0.1687, 0.507], ["Ga", 0.3352, 0.5001, 0.5057], ["Ga", 0.4988, 0.8325, 0.5079], ["Ga", 0.5023, 0.3353, 0.5067], ["Ga", 0.6631, 0.6654, 0.5073], ["Ga", 0.8326, 0.9967, 0.5067], ["Ga", 0.6637, 0.1659, 0.5066], ["Ga", 0.8352, 0.4989, 0.5066], ["Ga", 0.0018, 0.8355, 0.5063], ["Ga", 0.0008, 0.3339, 0.505], ["N", 0.0, 0.5, 0.4941], ["N", 0.1667, 0.8333, 0.4941], ["N", 0.0, 0.0, 0.4941], ["N", 0.1667, 0.3333, 0.4941], ["N", 0.3333, 0.6667, 0.4941], ["N", 0.3333, 0.1667, 0.4941], ["N", 0.5, 0.5, 0.4941], ["N", 0.6667, 0.8333, 0.4941], ["N", 0.5, 0.0, 0.4941], ["N", 0.6667, 0.3333, 0.4941], ["N", 0.8333, 0.6667, 0.4941], ["N", 0.8333, 0.1667, 0.4941], ["Ga", 0.0, 0.5, 0.4551], ["Ga", 0.1667, 0.8333, 0.4551], ["Ga", 0.0, 0.0, 0.4551], ["Ga", 0.1667, 0.3333, 0.4551], ["Ga", 0.3333, 0.6667, 0.4551], ["Ga", 0.3333, 0.1667, 0.4551], ["Ga", 0.5, 0.5, 0.4551], ["Ga", 0.6667, 0.8333, 0.4551], ["Ga", 0.5, 0.0, 0.4551], ["Ga", 0.6667, 0.3333, 0.4551], ["Ga", 0.8333, 0.6667, 0.4551], ["Ga", 0.8333, 0.1667, 0.4551], ["N", 0.1667, 0.6667, 0.4424], ["N", 0.3333, 1.0, 0.4424], ["N", 0.1667, 0.1667, 0.4424], ["N", 0.3333, 0.5, 0.4424], ["N", 0.5, 0.8333, 0.4424], ["N", 0.5, 0.3333, 0.4424], ["N", 0.6667, 0.6667, 0.4424], ["N", 0.8333, 1.0, 0.4424], ["N", 0.6667, 0.1667, 0.4424], ["N", 0.8333, 0.5, 0.4424], ["N", 0.0, 0.8333, 0.4424], ["N", 1.0, 0.3333, 0.4424], ["Ga", 0.1667, 0.6667, 0.4034], ["Ga", 0.3333, 1.0, 0.4034], ["Ga", 0.1667, 0.1667, 0.4034], ["Ga", 0.3333, 0.5, 0.4034], ["Ga", 0.5, 0.8333, 0.4034], ["Ga", 0.5, 0.3333, 0.4034], ["Ga", 0.6667, 0.6667, 0.4034], ["Ga", 0.8333, 1.0, 0.4034], ["Ga", 0.6667, 0.1667, 0.4034], ["Ga", 0.8333, 0.5, 0.4034], ["Ga", 0.0, 0.8333, 0.4034], ["Ga", 1.0, 0.3333, 0.4034], ["N", 0.0, 0.5, 0.3907], ["N", 0.1667, 0.8333, 0.3907], ["N", 0.0, 0.0, 0.3907], ["N", 0.1667, 0.3333, 0.3907], ["N", 0.3333, 0.6667, 0.3907], ["N", 0.3333, 0.1667, 0.3907], ["N", 0.5, 0.5, 0.3907], ["N", 0.6667, 0.8333, 0.3907], ["N", 0.5, 0.0, 0.3907], ["N", 0.6667, 0.3333, 0.3907], ["N", 0.8333, 0.6667, 0.3907], ["N", 0.8333, 0.1667, 0.3907], ["Ga", 0.0, 0.5, 0.3517], ["Ga", 0.1667, 0.8333, 0.3517], ["Ga", 0.0, 0.0, 0.3517], ["Ga", 0.1667, 0.3333, 0.3517], ["Ga", 0.3333, 0.6667, 0.3517], ["Ga", 0.3333, 0.1667, 0.3517], ["Ga", 0.5, 0.5, 0.3517], ["Ga", 0.6667, 0.8333, 0.3517], ["Ga", 0.5, 0.0, 0.3517], ["Ga", 0.6667, 0.3333, 0.3517], ["Ga", 0.8333, 0.6667, 0.3517], ["Ga", 0.8333, 0.1667, 0.3517], ["N", 0.1667, 0.6667, 0.339], ["N", 0.3333, 1.0, 0.339], ["N", 0.1667, 0.1667, 0.339], ["N", 0.3333, 0.5, 0.339], ["N", 0.5, 0.8333, 0.339], ["N", 0.5, 0.3333, 0.339], ["N", 0.6667, 0.6667, 0.339], ["N", 0.8333, 1.0, 0.339], ["N", 0.6667, 0.1667, 0.339], ["N", 0.8333, 0.5, 0.339], ["N", 0.0, 0.8333, 0.339], ["N", 1.0, 0.3333, 0.339], ["H", 0.3333, 1.0, 0.3187], ["H", 0.1667, 0.1667, 0.3187], ["H", 0.3333, 0.5, 0.3187], ["H", 0.5, 0.8333, 0.3187], ["H", 0.6667, 0.6667, 0.3187], ["H", 0.6667, 0.1667, 0.3187], ["H", 0.8333, 0.5, 0.3187], ["H", 0.0, 0.8333, 0.3187], ["H", 1.0, 0.3333, 0.3187], ["Ga", 0.0008, 0.5032, 0.0106], ["Ga", 0.1489, 0.8281, 0.9976], ["Ga", 0.001, 0.0218, 0.0007], ["Ga", 0.1536, 0.319, 0.0011], ["Ga", 0.3176, 0.658, 0.9988], ["Ga", 0.345, 0.1689, 0.9984], ["Ga", 0.4938, 0.4954, 0.9944], ["Ga", 0.6761, 0.8357, 0.9976], ["Ga", 0.5039, 0.9922, 0.9977], ["Ga", 0.682, 0.334, 0.9989], ["Ga", 0.8318, 0.6732, 0.0065], ["Ga", 0.853, 0.1665, 0.0022], ["N", 0.1643, 0.6736, 0.0141], ["N", 0.3323, 0.993, 0.0097], ["N", 0.1804, 0.1676, 0.0138], ["N", 0.3249, 0.4924, 0.0109], ["N", 0.4967, 0.8227, 0.0106], ["N", 0.5117, 0.3361, 0.0105], ["N", 0.6585, 0.6606, 0.012], ["N", 0.8294, 0.9956, 0.0157], ["N", 0.6748, 0.1627, 0.0109], ["N", 0.8344, 0.5061, 0.0143], ["N", 0.9958, 0.8449, 0.0132], ["N", 0.0014, 0.3384, 0.016], ["Ga", 0.1705, 0.671, 0.0532], ["Ga", 0.3337, 0.9997, 0.0503], ["Ga", 0.1692, 0.1665, 0.0523], ["Ga", 0.3331, 0.4992, 0.0506], ["Ga", 0.5003, 0.8322, 0.0504], ["Ga", 0.501, 0.3345, 0.0503], ["Ga", 0.6626, 0.6659, 0.0516], ["Ga", 0.8322, 0.998, 0.0532], ["Ga", 0.667, 0.1652, 0.0511], ["Ga", 0.8305, 0.4994, 0.054], ["Ga", 0.0016, 0.8367, 0.0524], ["Ga", 0.0004, 0.3315, 0.0545], ["N", 0.0, 0.5, 0.0644], ["N", 0.1667, 0.8333, 0.0644], ["N", 0.0, 0.0, 0.0644], ["N", 0.1667, 0.3333, 0.0644], ["N", 0.3333, 0.6667, 0.0644], ["N", 0.3333, 0.1667, 0.0644], ["N", 0.5, 0.5, 0.0644], ["N", 0.6667, 0.8333, 0.0644], ["N", 0.5, 0.0, 0.0644], ["N", 0.6667, 0.3333, 0.0644], ["N", 0.8333, 0.6667, 0.0644], ["N", 0.8333, 0.1667, 0.0644], ["Ga", 0.0, 0.5, 0.1034], ["Ga", 0.1667, 0.8333, 0.1034], ["Ga", 0.0, 0.0, 0.1034], ["Ga", 0.1667, 0.3333, 0.1034], ["Ga", 0.3333, 0.6667, 0.1034], ["Ga", 0.3333, 0.1667, 0.1034], ["Ga", 0.5, 0.5, 0.1034], ["Ga", 0.6667, 0.8333, 0.1034], ["Ga", 0.5, 0.0, 0.1034], ["Ga", 0.6667, 0.3333, 0.1034], ["Ga", 0.8333, 0.6667, 0.1034], ["Ga", 0.8333, 0.1667, 0.1034], ["N", 0.1667, 0.6667, 0.1161], ["N", 0.3333, 1.0, 0.1161], ["N", 0.1667, 0.1667, 0.1161], ["N", 0.3333, 0.5, 0.1161], ["N", 0.5, 0.8333, 0.1161], ["N", 0.5, 0.3333, 0.1161], ["N", 0.6667, 0.6667, 0.1161], ["N", 0.8333, 1.0, 0.1161], ["N", 0.6667, 0.1667, 0.1161], ["N", 0.8333, 0.5, 0.1161], ["N", 0.0, 0.8333, 0.1161], ["N", 1.0, 0.3333, 0.1161], ["Ga", 0.1667, 0.6667, 0.1551], ["Ga", 0.3333, 1.0, 0.1551], ["Ga", 0.1667, 0.1667, 0.1551], ["Ga", 0.3333, 0.5, 0.1551], ["Ga", 0.5, 0.8333, 0.1551], ["Ga", 0.5, 0.3333, 0.1551], ["Ga", 0.6667, 0.6667, 0.1551], ["Ga", 0.8333, 1.0, 0.1551], ["Ga", 0.6667, 0.1667, 0.1551], ["Ga", 0.8333, 0.5, 0.1551], ["Ga", 0.0, 0.8333, 0.1551], ["Ga", 1.0, 0.3333, 0.1551], ["N", 0.0, 0.5, 0.1678], ["N", 0.1667, 0.8333, 0.1678], ["N", 0.0, 0.0, 0.1678], ["N", 0.1667, 0.3333, 0.1678], ["N", 0.3333, 0.6667, 0.1678], ["N", 0.3333, 0.1667, 0.1678], ["N", 0.5, 0.5, 0.1678], ["N", 0.6667, 0.8333, 0.1678], ["N", 0.5, 0.0, 0.1678], ["N", 0.6667, 0.3333, 0.1678], ["N", 0.8333, 0.6667, 0.1678], ["N", 0.8333, 0.1667, 0.1678], ["Ga", 0.0, 0.5, 0.2068], ["Ga", 0.1667, 0.8333, 0.2068], ["Ga", 0.0, 0.0, 0.2068], ["Ga", 0.1667, 0.3333, 0.2068], ["Ga", 0.3333, 0.6667, 0.2068], ["Ga", 0.3333, 0.1667, 0.2068], ["Ga", 0.5, 0.5, 0.2068], ["Ga", 0.6667, 0.8333, 0.2068], ["Ga", 0.5, 0.0, 0.2068], ["Ga", 0.6667, 0.3333, 0.2068], ["Ga", 0.8333, 0.6667, 0.2068], ["Ga", 0.8333, 0.1667, 0.2068], ["N", 0.1667, 0.6667, 0.2196], ["N", 0.3333, 1.0, 0.2196], ["N", 0.1667, 0.1667, 0.2196], ["N", 0.3333, 0.5, 0.2196], ["N", 0.5, 0.8333, 0.2196], ["N", 0.5, 0.3333, 0.2196], ["N", 0.6667, 0.6667, 0.2196], ["N", 0.8333, 1.0, 0.2196], ["N", 0.6667, 0.1667, 0.2196], ["N", 0.8333, 0.5, 0.2196], ["N", 0.0, 0.8333, 0.2196], ["N", 1.0, 0.3333, 0.2196], ["H", 0.3333, 1.0, 0.2399], ["H", 0.1667, 0.1667, 0.2399], ["H", 0.3333, 0.5, 0.2399], ["H", 0.5, 0.8333, 0.2399], ["H", 0.6667, 0.6667, 0.2399], ["H", 0.6667, 0.1667, 0.2399], ["H", 0.8333, 0.5, 0.2399], ["H", 0.0, 0.8333, 0.2399], ["H", 1.0, 0.3333, 0.2399], ["O", 0.1719, 0.3378, 0.6564], ["N", 0.178, 0.4363, 0.8408], ["O", 0.6492, 0.8203, 0.5984], ["O", 0.4733, 0.7031, 0.6459], ["O", 0.5192, 0.6834, 0.7393], ["N", 0.7369, 0.3423, 0.7174], ["La", 0.3405, 0.7523, 0.6154], ["La", 0.4575, 0.064, 0.8147], ["N", 0.2674, 0.1188, 0.6373], ["La", 0.7668, 0.5111, 0.6845], ["O", 0.5602, 0.4366, 0.659], ["N", 0.0611, 0.3014, 0.9106], ["La", 0.006, 0.5584, 0.9461], ["O", 0.1871, 0.029, 0.6983], ["N", 0.7254, 0.8601, 0.9612], ["N", 0.5808, 0.1278, 0.6573], ["O", 0.0026, 0.923, 0.7534], ["La", 0.9073, 0.8504, 0.9386], ["O", 0.5105, 0.8882, 0.8401], ["La", 0.2503, 0.2612, 0.8234], ["La", 0.6059, 0.6151, 0.6248], ["O", 0.4294, 0.6483, 0.9002], ["O", 0.4881, 0.99, 0.5984], ["Be", 0.4474, 0.2649, 0.8739], ["La", 0.7443, 0.7409, 0.7511], ["La", 0.3109, 0.4929, 0.7518], ["O", 0.125, 0.0338, 0.9216], ["La", 0.5334, 0.8922, 0.7591], ["N", 0.1667, 0.5074, 0.5839], ["N", 0.923, 0.8852, 0.8693], ["La", 0.919, 0.9571, 0.6973], ["O", 0.759, 0.3599, 0.9644], ["O", 0.8469, 0.6488, 0.6301], ["La", 0.545, 0.2925, 0.7501], ["O", 0.7993, 0.1652, 0.8549], ["La", 0.9423, 0.1108, 0.8801], ["O", 0.5158, 0.1837, 0.8596], ["O", 0.3853, 0.4619, 0.7956], ["O", 0.6509, 0.7871, 0.79], ["La", 0.4862, 0.709, 0.9442], ["La", 0.931, 0.4877, 0.6188], ["La", 0.2866, 0.2901, 0.6903], ["O", 0.3756, 0.3302, 0.7337], ["La", 0.1937, 0.2544, 0.9391], ["O", 0.1346, 0.7704, 0.5924], ["La", 0.7581, 0.3544, 0.8703], ["O", 0.5522, 0.5973, 0.8437], ["Be", 0.8813, 0.7406, 0.8529], ["O", 0.2911, 0.2203, 0.8706], ["N", 0.4787, 0.4948, 0.9567], ["O", 0.3614, 0.1778, 0.9608], ["O", 0.3084, 0.5228, 0.7025], ["O", 0.5168, 0.9851, 0.9604], ["La", 0.0634, 0.8696, 0.6239], ["La", 0.64, 0.5144, 0.8097], ["O", 0.7251, 0.5269, 0.7656], ["La", 0.1843, 0.5101, 0.8861], ["La", 0.2984, 0.9579, 0.9425], ["O", 0.3261, 0.6891, 0.7793], ["La", 0.7038, 0.0425, 0.6283], ["N", 0.8746, 0.7086, 0.8213], ["La", 0.6267, 0.6364, 0.8842], ["O", 0.3319, 0.9262, 0.8992], ["N", 0.7961, 0.0266, 0.6701], ["O", 0.8101, 0.6161, 0.9247], ["N", 0.2093, 0.7795, 0.6469], ["Be", 0.8948, 0.6139, 0.8989], ["O", 0.4122, 0.846, 0.6987], ["La", 0.5902, 0.3761, 0.9374], ["O", 0.9485, 0.484, 0.6638], ["La", 0.7521, 0.9662, 0.8197], ["O", 0.653, 0.0594, 0.7923], ["N", 0.0741, 0.6774, 0.7209], ["O", 0.0556, 0.1995, 0.7086], ["La", 0.1862, 0.2574, 0.6165], ["N", 0.0525, 0.623, 0.7948], ["O", 0.7353, 0.9774, 0.9061], ["La", 0.7528, 0.1135, 0.942], ["O", 0.0416, 0.3699, 0.7638], ["O", 0.2706, 0.8928, 0.7818], ["O", 0.2308, 0.0222, 0.8298], ["O", 0.2632, 0.6402, 0.9627], ["N", 0.756, 0.9763, 0.7325], ["La", 0.3392, 0.9895, 0.6703], ["N", 0.0049, 0.1753, 0.9747], ["La", 0.5125, 0.2522, 0.6258], ["La", 0.9584, 0.2762, 0.6725], ["La", 0.5508, 0.9951, 0.8815], ["O", 0.8227, 0.4373, 0.8252], ["O", 0.5526, 0.3926, 0.8913], ["La", 0.6476, 0.0988, 0.703], ["O", 0.8208, 0.603, 0.8718], ["La", 0.9686, 0.1336, 0.7552], ["N", 0.4386, 0.4202, 0.598], ["O", 0.4882, 0.2673, 0.7983], ["O", 0.4715, 0.0605, 0.7367], ["O", 0.713, 0.3511, 0.5962], ["N", 0.0078, 0.1304, 0.805], ["La", 0.0566, 0.8894, 0.7999], ["O", 0.6663, 0.2045, 0.9108], ["N", 0.0769, 0.7916, 0.9618], ["O", 0.7511, 0.7092, 0.702], ["N", 0.0127, 0.571, 0.9021], ["Be", 0.2099, 0.7283, 0.7856], ["La", 0.9877, 0.3624, 0.8119], ["La", 0.2051, 0.911, 0.7354], ["O", 0.0234, 0.0246, 0.5968], ["La", 0.1841, 0.634, 0.686], ["O", 0.908, 0.2616, 0.6261], ["La", 0.1748, 0.9758, 0.8753], ["La", 0.9347, 0.5054, 0.7507], ["La", 0.5316, 0.7227, 0.6924], ["La", 0.3901, 0.641, 0.8216], ["Be", 0.9277, 0.5951, 0.8151]]}, "structure_after_r2scan": {"lattice_angstrom": [[9.567, 5.524, 0.0], [-9.567, 5.524, 0.0], [0.0, 0.0, 50.234]], "sites_fractional": [["Ga", 0.0298, 0.5098, 0.5582], ["Ga", 0.1681, 0.8367, 0.5583], ["Ga", 0.0021, 0.0067, 0.5602], ["Ga", 0.1787, 0.3606, 0.5606], ["Ga", 0.3191, 0.6535, 0.5569], ["Ga", 0.3417, 0.1976, 0.5608], ["Ga", 0.4878, 0.4797, 0.5589], ["Ga", 0.6578, 0.8257, 0.5618], ["Ga", 0.4928, 0.9982, 0.5617], ["Ga", 0.673, 0.3368, 0.56], ["Ga", 0.8368, 0.6673, 0.5541], ["Ga", 0.8329, 0.1654, 0.5526], ["N", 0.1718, 0.679, 0.5423], ["N", 0.3325, 0.0129, 0.5482], ["N", 0.1657, 0.178, 0.5472], ["N", 0.3428, 0.5052, 0.543], ["N", 0.4934, 0.83, 0.5476], ["N", 0.5139, 0.3344, 0.5434], ["N", 0.6628, 0.6584, 0.548], ["N", 0.8279, 0.994, 0.547], ["N", 0.6643, 0.1644, 0.547], ["N", 0.8484, 0.5036, 0.5478], ["N", 0.9995, 0.8387, 0.546], ["N", 0.9985, 0.3304, 0.5446], ["Ga", 0.1677, 0.6686, 0.5052], ["Ga", 0.3339, 0.0032, 0.5085], ["Ga", 0.1676, 0.1693, 0.5081], ["Ga", 0.3342, 0.5003, 0.5057], ["Ga", 0.4982, 0.8328, 0.5082], ["Ga", 0.501, 0.3329, 0.5062], ["Ga", 0.6637, 0.6648, 0.5076], ["Ga", 0.8328, 0.9974, 0.5071], ["Ga", 0.664, 0.166, 0.5072], ["Ga", 0.8354, 0.4989, 0.5073], ["Ga", 0.0018, 0.8353, 0.5067], ["Ga", 0.0015, 0.3338, 0.5061], ["N", 0.0, 0.5, 0.4941], ["N", 0.1667, 0.8333, 0.4941], ["N", 0.0, 0.0, 0.4941], ["N", 0.1667, 0.3333, 0.4941], ["N", 0.3333, 0.6667, 0.4941], ["N", 0.3333, 0.1667, 0.4941], ["N", 0.5, 0.5, 0.4941], ["N", 0.6667, 0.8333, 0.4941], ["N", 0.5, 0.0, 0.4941], ["N", 0.6667, 0.3333, 0.4941], ["N", 0.8333, 0.6667, 0.4941], ["N", 0.8333, 0.1667, 0.4941], ["Ga", 0.0, 0.5, 0.4551], ["Ga", 0.1667, 0.8333, 0.4551], ["Ga", 0.0, 0.0, 0.4551], ["Ga", 0.1667, 0.3333, 0.4551], ["Ga", 0.3333, 0.6667, 0.4551], ["Ga", 0.3333, 0.1667, 0.4551], ["Ga", 0.5, 0.5, 0.4551], ["Ga", 0.6667, 0.8333, 0.4551], ["Ga", 0.5, 0.0, 0.4551], ["Ga", 0.6667, 0.3333, 0.4551], ["Ga", 0.8333, 0.6667, 0.4551], ["Ga", 0.8333, 0.1667, 0.4551], ["N", 0.1667, 0.6667, 0.4424], ["N", 0.3333, 1.0, 0.4424], ["N", 0.1667, 0.1667, 0.4424], ["N", 0.3333, 0.5, 0.4424], ["N", 0.5, 0.8333, 0.4424], ["N", 0.5, 0.3333, 0.4424], ["N", 0.6667, 0.6667, 0.4424], ["N", 0.8333, 1.0, 0.4424], ["N", 0.6667, 0.1667, 0.4424], ["N", 0.8333, 0.5, 0.4424], ["N", 0.0, 0.8333, 0.4424], ["N", 1.0, 0.3333, 0.4424], ["Ga", 0.1667, 0.6667, 0.4034], ["Ga", 0.3333, 1.0, 0.4034], ["Ga", 0.1667, 0.1667, 0.4034], ["Ga", 0.3333, 0.5, 0.4034], ["Ga", 0.5, 0.8333, 0.4034], ["Ga", 0.5, 0.3333, 0.4034], ["Ga", 0.6667, 0.6667, 0.4034], ["Ga", 0.8333, 1.0, 0.4034], ["Ga", 0.6667, 0.1667, 0.4034], ["Ga", 0.8333, 0.5, 0.4034], ["Ga", 0.0, 0.8333, 0.4034], ["Ga", 1.0, 0.3333, 0.4034], ["N", 0.0, 0.5, 0.3907], ["N", 0.1667, 0.8333, 0.3907], ["N", 0.0, 0.0, 0.3907], ["N", 0.1667, 0.3333, 0.3907], ["N", 0.3333, 0.6667, 0.3907], ["N", 0.3333, 0.1667, 0.3907], ["N", 0.5, 0.5, 0.3907], ["N", 0.6667, 0.8333, 0.3907], ["N", 0.5, 0.0, 0.3907], ["N", 0.6667, 0.3333, 0.3907], ["N", 0.8333, 0.6667, 0.3907], ["N", 0.8333, 0.1667, 0.3907], ["Ga", 0.0, 0.5, 0.3517], ["Ga", 0.1667, 0.8333, 0.3517], ["Ga", 0.0, 0.0, 0.3517], ["Ga", 0.1667, 0.3333, 0.3517], ["Ga", 0.3333, 0.6667, 0.3517], ["Ga", 0.3333, 0.1667, 0.3517], ["Ga", 0.5, 0.5, 0.3517], ["Ga", 0.6667, 0.8333, 0.3517], ["Ga", 0.5, 0.0, 0.3517], ["Ga", 0.6667, 0.3333, 0.3517], ["Ga", 0.8333, 0.6667, 0.3517], ["Ga", 0.8333, 0.1667, 0.3517], ["N", 0.1667, 0.6667, 0.339], ["N", 0.3333, 1.0, 0.339], ["N", 0.1667, 0.1667, 0.339], ["N", 0.3333, 0.5, 0.339], ["N", 0.5, 0.8333, 0.339], ["N", 0.5, 0.3333, 0.339], ["N", 0.6667, 0.6667, 0.339], ["N", 0.8333, 1.0, 0.339], ["N", 0.6667, 0.1667, 0.339], ["N", 0.8333, 0.5, 0.339], ["N", 0.0, 0.8333, 0.339], ["N", 1.0, 0.3333, 0.339], ["H", 0.3333, 1.0, 0.3187], ["H", 0.1667, 0.1667, 0.3187], ["H", 0.3333, 0.5, 0.3187], ["H", 0.5, 0.8333, 0.3187], ["H", 0.6667, 0.6667, 0.3187], ["H", 0.6667, 0.1667, 0.3187], ["H", 0.8333, 0.5, 0.3187], ["H", 0.0, 0.8333, 0.3187], ["H", 1.0, 0.3333, 0.3187], ["Ga", 0.0006, 0.503, 0.0099], ["Ga", 0.1395, 0.823, 0.001], ["Ga", 0.0026, 0.0231, 0.0009], ["Ga", 0.1567, 0.3212, 0.9996], ["Ga", 0.3187, 0.6643, 0.9994], ["Ga", 0.3398, 0.1658, 0.9984], ["Ga", 0.4984, 0.5006, 0.994], ["Ga", 0.6776, 0.8355, 0.9966], ["Ga", 0.5036, 0.9926, 0.9973], ["Ga", 0.6816, 0.3332, 0.9997], ["Ga", 0.8548, 0.6846, 0.9981], ["Ga", 0.8538, 0.1668, 0.0013], ["N", 0.1633, 0.6722, 0.0153], ["N", 0.3289, 0.9899, 0.0099], ["N", 0.1811, 0.1716, 0.014], ["N", 0.3266, 0.4969, 0.0104], ["N", 0.4986, 0.8248, 0.0109], ["N", 0.5092, 0.3336, 0.0101], ["N", 0.6714, 0.6634, 0.01], ["N", 0.8296, 0.9967, 0.0152], ["N", 0.6743, 0.1617, 0.0112], ["N", 0.8353, 0.5073, 0.0136], ["N", 0.9972, 0.8527, 0.0155], ["N", 0.0033, 0.3389, 0.0153], ["Ga", 0.1696, 0.6699, 0.0536], ["Ga", 0.333, 0.9989, 0.0502], ["Ga", 0.1687, 0.1664, 0.0521], ["Ga", 0.3331, 0.4993, 0.0501], ["Ga", 0.5012, 0.8323, 0.0502], ["Ga", 0.5007, 0.3344, 0.05], ["Ga", 0.6672, 0.6663, 0.0495], ["Ga", 0.8321, 0.9978, 0.0527], ["Ga", 0.6672, 0.1649, 0.0508], ["Ga", 0.8304, 0.5014, 0.0527], ["Ga", 0.9988, 0.8356, 0.0528], ["Ga", 0.0005, 0.3317, 0.0538], ["N", 0.0, 0.5, 0.0644], ["N", 0.1667, 0.8333, 0.0644], ["N", 0.0, 0.0, 0.0644], ["N", 0.1667, 0.3333, 0.0644], ["N", 0.3333, 0.6667, 0.0644], ["N", 0.3333, 0.1667, 0.0644], ["N", 0.5, 0.5, 0.0644], ["N", 0.6667, 0.8333, 0.0644], ["N", 0.5, 0.0, 0.0644], ["N", 0.6667, 0.3333, 0.0644], ["N", 0.8333, 0.6667, 0.0644], ["N", 0.8333, 0.1667, 0.0644], ["Ga", 0.0, 0.5, 0.1034], ["Ga", 0.1667, 0.8333, 0.1034], ["Ga", 0.0, 0.0, 0.1034], ["Ga", 0.1667, 0.3333, 0.1034], ["Ga", 0.3333, 0.6667, 0.1034], ["Ga", 0.3333, 0.1667, 0.1034], ["Ga", 0.5, 0.5, 0.1034], ["Ga", 0.6667, 0.8333, 0.1034], ["Ga", 0.5, 0.0, 0.1034], ["Ga", 0.6667, 0.3333, 0.1034], ["Ga", 0.8333, 0.6667, 0.1034], ["Ga", 0.8333, 0.1667, 0.1034], ["N", 0.1667, 0.6667, 0.1161], ["N", 0.3333, 1.0, 0.1161], ["N", 0.1667, 0.1667, 0.1161], ["N", 0.3333, 0.5, 0.1161], ["N", 0.5, 0.8333, 0.1161], ["N", 0.5, 0.3333, 0.1161], ["N", 0.6667, 0.6667, 0.1161], ["N", 0.8333, 1.0, 0.1161], ["N", 0.6667, 0.1667, 0.1161], ["N", 0.8333, 0.5, 0.1161], ["N", 0.0, 0.8333, 0.1161], ["N", 1.0, 0.3333, 0.1161], ["Ga", 0.1667, 0.6667, 0.1551], ["Ga", 0.3333, 1.0, 0.1551], ["Ga", 0.1667, 0.1667, 0.1551], ["Ga", 0.3333, 0.5, 0.1551], ["Ga", 0.5, 0.8333, 0.1551], ["Ga", 0.5, 0.3333, 0.1551], ["Ga", 0.6667, 0.6667, 0.1551], ["Ga", 0.8333, 1.0, 0.1551], ["Ga", 0.6667, 0.1667, 0.1551], ["Ga", 0.8333, 0.5, 0.1551], ["Ga", 0.0, 0.8333, 0.1551], ["Ga", 1.0, 0.3333, 0.1551], ["N", 0.0, 0.5, 0.1678], ["N", 0.1667, 0.8333, 0.1678], ["N", 0.0, 0.0, 0.1678], ["N", 0.1667, 0.3333, 0.1678], ["N", 0.3333, 0.6667, 0.1678], ["N", 0.3333, 0.1667, 0.1678], ["N", 0.5, 0.5, 0.1678], ["N", 0.6667, 0.8333, 0.1678], ["N", 0.5, 0.0, 0.1678], ["N", 0.6667, 0.3333, 0.1678], ["N", 0.8333, 0.6667, 0.1678], ["N", 0.8333, 0.1667, 0.1678], ["Ga", 0.0, 0.5, 0.2068], ["Ga", 0.1667, 0.8333, 0.2068], ["Ga", 0.0, 0.0, 0.2068], ["Ga", 0.1667, 0.3333, 0.2068], ["Ga", 0.3333, 0.6667, 0.2068], ["Ga", 0.3333, 0.1667, 0.2068], ["Ga", 0.5, 0.5, 0.2068], ["Ga", 0.6667, 0.8333, 0.2068], ["Ga", 0.5, 0.0, 0.2068], ["Ga", 0.6667, 0.3333, 0.2068], ["Ga", 0.8333, 0.6667, 0.2068], ["Ga", 0.8333, 0.1667, 0.2068], ["N", 0.1667, 0.6667, 0.2196], ["N", 0.3333, 1.0, 0.2196], ["N", 0.1667, 0.1667, 0.2196], ["N", 0.3333, 0.5, 0.2196], ["N", 0.5, 0.8333, 0.2196], ["N", 0.5, 0.3333, 0.2196], ["N", 0.6667, 0.6667, 0.2196], ["N", 0.8333, 1.0, 0.2196], ["N", 0.6667, 0.1667, 0.2196], ["N", 0.8333, 0.5, 0.2196], ["N", 0.0, 0.8333, 0.2196], ["N", 1.0, 0.3333, 0.2196], ["H", 0.3333, 1.0, 0.2399], ["H", 0.1667, 0.1667, 0.2399], ["H", 0.3333, 0.5, 0.2399], ["H", 0.5, 0.8333, 0.2399], ["H", 0.6667, 0.6667, 0.2399], ["H", 0.6667, 0.1667, 0.2399], ["H", 0.8333, 0.5, 0.2399], ["H", 0.0, 0.8333, 0.2399], ["H", 1.0, 0.3333, 0.2399], ["O", 0.1331, 0.3041, 0.6572], ["N", 0.1321, 0.4047, 0.843], ["O", 0.6402, 0.8022, 0.5974], ["O", 0.4638, 0.6766, 0.6436], ["O", 0.4636, 0.6468, 0.7401], ["N", 0.6958, 0.3076, 0.7193], ["La", 0.319, 0.7438, 0.6182], ["La", 0.4037, 0.0283, 0.8162], ["N", 0.2442, 0.0965, 0.64], ["La", 0.7295, 0.4796, 0.6877], ["O", 0.5573, 0.4152, 0.6541], ["N", 0.0017, 0.2401, 0.9104], ["La", 0.9665, 0.5302, 0.9458], ["O", 0.1242, 0.9877, 0.6985], ["N", 0.712, 0.8612, 0.9599], ["N", 0.5299, 0.0681, 0.6575], ["O", 0.946, 0.8912, 0.7551], ["La", 0.8691, 0.8216, 0.933], ["O", 0.4612, 0.8562, 0.8402], ["La", 0.2056, 0.2314, 0.8256], ["La", 0.5914, 0.5844, 0.6224], ["O", 0.3858, 0.6181, 0.9009], ["O", 0.483, 0.9888, 0.598], ["Be", 0.3906, 0.2227, 0.8774], ["La", 0.6872, 0.706, 0.7521], ["La", 0.2578, 0.4515, 0.7524], ["O", 0.1063, 0.9896, 0.9248], ["La", 0.4622, 0.8516, 0.7563], ["N", 0.1706, 0.5127, 0.5846], ["N", 0.8929, 0.8332, 0.879], ["La", 0.8694, 0.9182, 0.6985], ["O", 0.7436, 0.3421, 0.9644], ["O", 0.8274, 0.6442, 0.6238], ["La", 0.4969, 0.2506, 0.7513], ["O", 0.7434, 0.1241, 0.8545], ["La", 0.9029, 0.0726, 0.8761], ["O", 0.4559, 0.1415, 0.8623], ["O", 0.3284, 0.4222, 0.7961], ["O", 0.5935, 0.7381, 0.7934], ["La", 0.4709, 0.705, 0.9434], ["La", 0.8987, 0.4651, 0.6192], ["La", 0.2296, 0.241, 0.6924], ["O", 0.334, 0.296, 0.7344], ["La", 0.1697, 0.2169, 0.9348], ["O", 0.1415, 0.7812, 0.5929], ["La", 0.7046, 0.3133, 0.8701], ["O", 0.487, 0.5374, 0.8455], ["Be", 0.8397, 0.7008, 0.8577], ["O", 0.2323, 0.1769, 0.8756], ["N", 0.4702, 0.4919, 0.9567], ["O", 0.3388, 0.1568, 0.961], ["O", 0.2524, 0.48, 0.703], ["O", 0.5042, 0.9852, 0.9604], ["La", 0.047, 0.8555, 0.625], ["La", 0.5944, 0.4816, 0.8108], ["O", 0.6742, 0.493, 0.7665], ["La", 0.1407, 0.4695, 0.8875], ["La", 0.2707, 0.9222, 0.946], ["O", 0.2702, 0.6507, 0.7796], ["La", 0.6779, 0.0021, 0.6285], ["N", 0.8319, 0.6797, 0.8257], ["La", 0.5701, 0.5872, 0.8855], ["O", 0.3028, 0.8911, 0.904], ["N", 0.7734, 0.0073, 0.6699], ["O", 0.7756, 0.5779, 0.9257], ["N", 0.1755, 0.7507, 0.6491], ["Be", 0.854, 0.5807, 0.8991], ["O", 0.3643, 0.796, 0.7005], ["La", 0.5614, 0.3468, 0.9393], ["O", 0.903, 0.4549, 0.6639], ["La", 0.6934, 0.942, 0.8173], ["O", 0.5885, 0.0235, 0.7895], ["N", 0.0169, 0.6457, 0.7218], ["O", 0.0066, 0.1667, 0.7108], ["La", 0.1631, 0.2278, 0.618], ["N", 0.0055, 0.6022, 0.7964], ["O", 0.6982, 0.9418, 0.9044], ["La", 0.7508, 0.1044, 0.9392], ["O", 0.9922, 0.3388, 0.7653], ["O", 0.2304, 0.8652, 0.7818], ["O", 0.1795, 0.9893, 0.8315], ["O", 0.2637, 0.6694, 0.9638], ["N", 0.7024, 0.9397, 0.7332], ["La", 0.3022, 0.9529, 0.676], ["N", 0.0066, 0.1742, 0.9741], ["La", 0.4863, 0.2015, 0.6267], ["La", 0.9227, 0.2481, 0.6726], ["La", 0.5144, 0.9594, 0.8826], ["O", 0.7779, 0.4058, 0.8253], ["O", 0.4923, 0.348, 0.8951], ["La", 0.6163, 0.0686, 0.7031], ["O", 0.7649, 0.5524, 0.8733], ["La", 0.9114, 0.1001, 0.756], ["N", 0.3835, 0.3513, 0.589], ["O", 0.4444, 0.2363, 0.7998], ["O", 0.4108, 0.0265, 0.7314], ["O", 0.6841, 0.3546, 0.596], ["N", 0.957, 0.0975, 0.8085], ["La", 0.0028, 0.8552, 0.8023], ["O", 0.6404, 0.1811, 0.9103], ["N", 0.0074, 0.7466, 0.9687], ["O", 0.6951, 0.6686, 0.7031], ["N", 0.9809, 0.5481, 0.9024], ["Be", 0.1627, 0.7001, 0.7865], ["La", 0.9482, 0.338, 0.813], ["La", 0.1408, 0.8774, 0.7371], ["O", 0.0111, 0.0109, 0.5963], ["La", 0.1324, 0.5985, 0.6883], ["O", 0.866, 0.235, 0.6245], ["La", 0.1416, 0.9313, 0.8776], ["La", 0.8838, 0.4748, 0.753], ["La", 0.4777, 0.6706, 0.6921], ["La", 0.3477, 0.6096, 0.8214], ["Be", 0.8812, 0.5658, 0.8173]]}, "definitions": "The barrier for holes is the channel's valence edge less the insulator's, and that for electrons is the insulator's conduction edge less the channel's. By our own rule, the glass's valence edge passes over one filled level for every 20 anions, which in oxides usually puts it 0.2 to 0.7 eV under the highest, and with nitrogen can put it further. Its conduction edge passes over up to as many empty levels that are spread over fewer than ten atoms.", "run_times": ["r²SCAN and HSE06 on the channel's crystal (4 atoms): 11 s on 16 vCPUs (Intel Xeon).", "melt, quench and vibrations of the glass with PET-MAD, 6 runs (95 atoms): 793 to 861 s each on 4 vCPUs (Intel Xeon).", "r²SCAN relaxation of the glass in the DFT code, 6 runs (95 atoms): 405 to 905 s each on 16 vCPUs (Intel Xeon).", "levels of the glass in the DFT code, once with HSE06 and twice with dielectric-dependent PBE0, 6 runs (95 atoms): 478 to 584 s each on 16 vCPUs (Intel Xeon).", "melt and quench of the insulator on the channel with PET-MAD, 10 runs (282 atoms): 1,206 to 2,234 s each on 16 vCPUs (AMD EPYC).", "r²SCAN relaxation of the stack in the DFT code, 10 runs (372 atoms): 878 to 3,690 s each on 16 vCPUs (Intel Xeon)."]}